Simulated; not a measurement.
{"formula": "Li4CoIrO6", "space_group": "C2", "property": "effective masses", "method": {"name": "r²SCAN+U without spin–orbit coupling or phonons, as the bare bands' conductivity masses, averaged over each edge's carriers at 300 K", "program": "The DFT code and BoltzTraP2 26.3.1"}, "notes": ["A carrier's mass is the harmonic mean over directions.", "The distance to the next band is the least at one k-point, among the states within 0.1 eV of the edge.", "The masses are averaged over magnetic domains.", "The moments are held in their order, which a real crystal may have lost at 300 K. Another order, even of nearly the same energy, can halve or double a heavy mass.", "These masses can depend strongly on the U, and with the same U two codes differed by a quarter in one of our tests. Real carriers in such a crystal may hop as small polarons, which are left out.", "The remaining notes are on the crystal's structure and ground state.", "The ground state's two gaps alone don't show whether spin–orbit coupling has inverted the bands.", "With spin–orbit coupling a gap in r²SCAN+U is usually too narrow, unless the bands are inverted, so it needn't be nearer the real one than the gap without.", "The magnetic orders were compared without spin–orbit coupling, which is strong on Ir, and can change which is lowest.", "r²SCAN+U can choose the wrong magnetic order, or give one to a crystal that really has none."], "caution": "Some of these results are doubtful; see the notes after them.", "values": {"electron_mass_mₑ": 17, "electron_masses_by_direction_mₑ": {"at 3° from the normal to the bc plane": 13, "along b": 20, "at 3° from c": 23}, "electron_density_of_states_mass_mₑ": 17, "effective_density_of_conduction_states_at_300_K_per_cm3": 1.8e+21, "distance_to_the_next_conduction_band_of_its_spin_eV": 0.03, "hole_mass_mₑ": 6.0, "hole_masses_by_direction_mₑ": {"at 2° from [101]": 2.6, "along b": 12, "at 2° from [10−1]": 37}, "hole_density_of_states_mass_mₑ": 9.1, "effective_density_of_valence_states_at_300_K_per_cm3": 6.9e+20, "distance_to_the_next_valence_band_of_its_spin_eV": 0.28}, "structure": {"cell": {"a": 4.979, "b": 8.768, "c": 5.003, "beta": 108.84}, "sites": [["Li", "2a", 0, 0, 0], ["Li", "2a", 0, 0.3247, 0], ["Li", "2a", 0, 0.6852, 0], ["Li", "2b", 0, 0.1742, 0.5], ["Co", "2b", 0, 0.8344, 0.5], ["Ir", "2b", 0, 0.5041, 0.5], ["O", "4c", 0.2215, 0.6734, 0.7299], ["O", "4c", 0.2504, 0.4907, 0.2757], ["O", "4c", 0.2564, 0.3425, 0.7303]], "relaxed_in": "r²SCAN+U (U = 2.3 eV on Co)", "starting_structure": "a calculated one from the Open Quantum Materials Database"}, "ground_state": {"method": "r²SCAN+U", "program": "dft", "energy_above_hull_meV_per_atom": 24, "magnetic_order": "antiferromagnetic"}, "notes_on_the_results": {"notes": ["Spin–orbit coupling, which is left out, takes much of r²SCAN+U's gap, so the real masses may be far from these, and even several times lighter.", "The gap of these bands, 0.32 eV, is well under HSE06's, 1.56, but HSE06 can overstate the gaps of such compounds, so either may be the nearer.", "The real crystal may be a metal, without these band edges.", "The magnetic cell is twice as large as the crystal's primitive cell. That folds the bands, so the next band can be the same one, brought from another wavevector.", "The remaining notes are on the crystal's structure and ground state.", "The crystal has moments on Ir, which has no U, and in our tests on such compounds the gap in r²SCAN+U was typically a third of HSE06's."], "on_the_method": {"known_error": "We have no test on magnets or on bands as narrow as its electrons' and holes', whose masses depend strongly on the functional and the U, and whose real carriers often hop as small polarons."}}, "run_times": {"this_property": ["r²SCAN+U single point with band energies, 5 runs (24 atoms, 210 k-points, spin-polarised): from 21 s (bands at 2 k-points) to 2.4 min (bands at 320 k-points) on 16 vCPUs, summing to 6.5 min.", "BoltzTraP2, band interpolation and Boltzmann transport (24 atoms, 8 bands, 396 irreducible k-points): 6 s on 4 vCPUs (Intel Xeon).", "Together these used 1.7 vCPU-hours."]}}